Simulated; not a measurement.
{"formula": "Ti3MoAl", "space_group": "Cmcm", "property": "relaxed structure and formation energy", "method": {"name": "r²SCAN", "program": "dft", "known_error": "On alloys and other crystals with few anions or none in our tests, it missed measured formation enthalpies by 0.05 eV per atom and volumes by 1.5% on average. Its competing phases and elements may have used any of our builds. Put on one zero, their energies agreed within 0.13 meV per atom in nine of ten, but about one magnetic run in fifty ended in another state."}, "notes": ["A learned potential took the relaxation's first steps, and DFT finished it. No distortion of lower symmetry was looked for, except any that an order of spins or orbitals brings, so the crystal may be unstable against one.", "The hull is built from a list of measured and predicted phases of these elements, in the same method. Most of those were relaxed by a learned potential and then loosely by DFT, which in a few left the potential's cell as it was.", "In our tests the cohesive energies of 22 transition metals missed by 0.4 eV per atom on average, and a compound carries its elements' errors in proportion.", "The states at the Fermi level are averaged over about 0.1 eV.", "A label such as Ti1 counts that element's sites, in the structure's order.", "The formation energy is relative to ω-Ti (lower in r²SCAN than its usual form), bcc Mo and fcc Al.", "Our list of phases has no other structure of this formula, so none was compared."], "values": {"formation_energy_eV_per_atom": -0.265, "energy_above_hull_meV_per_atom": 24, "cohesive_energy_eV_per_atom": 4.92, "band_gap_eV": 0.0, "states_at_fermi_level_per_eV_per_atom": 0.96, "unenhanced_sommerfeld_coefficient_mJ_per_K2_per_mol_of_atoms": 2.25, "density_g_per_cm3": 5.48, "volume_Å3_per_atom": 16.15, "magnetic_order": "none", "dimensions_of_bonding": 3, "is_polar": false, "nearest_neighbours_Å": {"Ti–Mo": 2.71, "Ti–Al": 2.72}, "neighbours": {"Ti1": "2 Mo at 2.76 Å, 2 Al at 2.76 Å and 9 Ti at 2.85 to 3.27 Å", "Ti2": "4 Mo (2 at 2.71 and 2 at 2.73 Å), 4 Al at 2.72 Å and 6 Ti (4 at 3.11, 1 at 3.27 and 1 at 3.28 Å)", "Ti3": "2 Al at 2.76 Å, 2 Mo at 2.77 Å and 9 Ti (4 at 2.85, 4 at 3.11 and 1 at 3.28 Å)", "Mo": "8 Ti at 2.71 to 2.77 Å and 5 Al (4 at 3.11 and 1 at 3.21 Å)", "Al": "8 Ti (4 at 2.72 and 4 at 2.76 Å) and 5 Mo (4 at 3.11 and 1 at 3.21 Å)"}, "lowest_mixture_of_other_formulas": [{"formula": "Ti2MoAl", "space_group": "P4/mmm", "share_of_atoms": 0.533, "formation_energy_eV_per_atom": -0.36, "structure_is_from": "OQMD"}, {"formula": "Ti3Al", "space_group": "P6_3/mmc", "share_of_atoms": 0.267, "formation_energy_eV_per_atom": -0.296, "structure_is_from": "the Materials Project"}, {"formula": "Ti2Mo", "space_group": "C2/m", "share_of_atoms": 0.2, "formation_energy_eV_per_atom": -0.087, "structure_is_by_analogy": true}], "energy_above_that_mixture_meV_per_atom": 24}, "structure": {"cell": {"a": 4.386, "b": 16.717, "c": 4.406}, "sites": [["Ti", "4c", 0, 0.0543, 0.25], ["Ti", "4c", 0, 0.2496, 0.25], ["Ti", "4c", 0, 0.4458, 0.25], ["Mo", "4c", 0, 0.6543, 0.25], ["Al", "4c", 0, 0.846, 0.25]], "relaxed_in": "r²SCAN", "before_relaxation": {"source": "a calculated one from the Alexandria database", "space_group": "Cmcm", "cell": {"a": 4.381, "b": 16.846, "c": 4.396}, "sites": [["Ti", "4c", 0, 0.0539, 0.25], ["Ti", "4c", 0, 0.2498, 0.25], ["Ti", "4c", 0, 0.4462, 0.25], ["Mo", "4c", 0, 0.654, 0.25], ["Al", "4c", 0, 0.8465, 0.25]]}}, "notes_on_the_results": {"notes": ["No lower state came from starting with parallel or opposed spins."]}, "run_times": {"relaxation_and_ground_state": ["The learned potential PET-MAD, first guess at the structure, which DFT may not use (10 atoms): 12 s on 4 vCPUs (AMD EPYC).", "r²SCAN single point, 18 runs (10 atoms): from 8 s (240 k-points, light settings) to 35 s (216 k-points, spin-polarised, light settings) on 4 vCPUs (AMD EPYC), summing to 6.8 min.", "r²SCAN single point, 2 runs (20 atoms, 120 k-points, spin-polarised, light settings): 19 s each on 16 vCPUs (AMD EPYC).", "r²SCAN relaxation (10 atoms, 280 k-points, 5 steps): 14 s on 16 vCPUs (AMD EPYC).", "r²SCAN single point with band energies (10 atoms, 270 k-points, bands at 262 k-points): 10 s on 16 vCPUs (AMD EPYC).", "Together these used 44 vCPU-minutes."]}}